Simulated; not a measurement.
{"formula": "LaGaO3", "space_group": "Pnma", "property": "band gap", "method": {"name": "HSE06, without phonons or spin–orbit coupling, but for the values that name the coupling", "program": "dft"}, "notes": ["Coordinates of k are in the reciprocal axes of the conventional cell."], "structure": {"cell": {"a": 5.501, "b": 7.782, "c": 5.522}, "sites": [["La", "4c", 0.0203, 0.25, 0.4947], ["Ga", "4a", 0, 0, 0], ["O", "4c", -0.0086, 0.25, 0.9307], ["O", "8d", 0.2261, 0.5371, 0.7267]], "relaxed_in": "r²SCAN", "starting_structure": "a measured one from the Crystallography Open Database"}, "values": {"band_gap_eV": 5.42, "gap_type": "indirect", "valence_top_at": "zone-boundary point k = (0.5, 0, 0.5)", "conduction_bottom_at": "Γ", "least_direct_gap_eV": 5.51, "least_direct_gap_at": "Γ", "band_gap_with_spin_orbit_eV": 5.42}, "measured": ["Measured: band gap 4.4 eV.", "Measured: band gap 4.4 eV (orthorhombic perovskite)."], "ground_state": {"method": "r²SCAN", "program": "dft", "energy_above_hull_meV_per_atom": 0, "band_gap_eV": 4.39, "magnetic_order": "none"}, "notes_on_the_results": {"notes": ["Spin–orbit coupling doesn't change the gap in r²SCAN on this structure, and so is taken not to change HSE06's."], "on_the_method": {"known_error": "In our tests on crystals other than halides to which it gave 4 to 6 eV, HSE06 missed 14 measured band gaps by 0.4 eV on average, nearly always too narrow, and 28 edges of absorption by as much, either way."}}, "run_times": {"this_property": ["HSE06 single point with band energies (20 atoms, 24 k-points, bands at 4 k-points): 57 s on 16 vCPUs (AMD EPYC).", "r²SCAN+SOC single point with band energies (20 atoms, 36 k-points, with a search for the band edges): 8.1 min on 16 vCPUs (Intel Xeon).", "Together these used 2.4 vCPU-hours.", "Of these, the runs added for a study of the band edges with spin–orbit coupling used 2.2 vCPU-hours."]}}